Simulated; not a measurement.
{"formula": "Zr4BN3", "space_group": "Pm-3m", "property": "dilute substitutional solute", "of": {"solute": "Cu"}, "method": {"name": "r²SCAN supercell, relaxed in a fixed cell and corrected for its strain", "program": "dft", "known_error": "In pure non-magnetic metals, plain r²SCAN missed 22 measured heats of solution by 0.13 eV on average and up to 0.5, 32 changes of volume by 0.6 Å³ and up to 3.8, with transition metals' the worst, and 18 bindings with a vacancy by 0.07 eV and up to 0.2, and all three heats at saturation were 0.3 to 0.7 eV too high; no compound was checked."}, "notes": ["One atom of Cu took the place of one of B or N or Zr in a supercell of 64 atoms that repeats every 9.3 Å, and the atoms were relaxed in the fixed cell. Each of four unlike sites was calculated.", "An element's sites are numbered in the order in which the structure lists them."], "values": {"replaces": "B", "heat_of_solution_from_its_element_eV": 1.49, "chemical_potential_of_the_replaced_atom_for_that_heat_from_its_element_eV": -1.42, "heat_of_solution_at_saturation_eV": 1.67, "change_of_volume_Å3_per_solute_atom": 6.9, "strongest_binding_with_a_neighbouring_vacancy_eV": null}, "structure": {"cell": {"a": 4.657}, "sites": [["Zr", "1a", 0, 0, 0], ["Zr", "3c", 0, 0.5, 0.5], ["B", "1b", 0.5, 0.5, 0.5], ["N", "3d", 0.5, 0, 0]], "relaxed_in": "r²SCAN", "starting_structure": "a calculated one from the Materials Project"}, "ground_state": {"method": "r²SCAN", "program": "dft", "energy_above_hull_meV_per_atom": 21, "magnetic_order": "none"}, "notes_on_the_results": {"notes": ["Its heat of solution on B is 1.49 eV, counted from fcc Cu (space group Fm-3m). By these energies the host lies above a mixture of other phases, and so can't grow in equilibrium. The conditions that those would set stand in for its growth, with a chemical potential, counted from the element at 0 K, of −1.42 eV for B. The heat would be 1.99 eV on N, 3.98 eV on Zr1 and 4.54 eV on Zr2. At saturation the heat on B is 1.67 eV, with chemical potentials, counted from the elements at 0 K, of −0.18 eV for Cu and −1.42 eV for B, in equilibrium with solid ZrN from our own calculations, solid Zr₆BN₄ from our own calculations and solid Zr₄CuN₂ from Alexandria. That heat depends on how stable solid ZrN, solid Zr₆BN₄ and solid Zr₄CuN₂ really are, for which only a predicted structure was used. The higher the heat at saturation, the less dissolves. The host lies 21 meV per atom above its competing phases of other formulas, and is taken as level with them for the chemical potentials, which is a convention: setting them by the host and some of those phases could move a heat by many times that much.", "With the Cu on B, relaxing moves the nearest atoms: 6 Zr by 0.10 Å outwards. The Cu stays on the site, and as nearest neighbours has 6 Zr at 2.42 Å. By the cell's stress and the host's bulk modulus, each atom of Cu would swell the crystal by 6.9 Å³, or 55% of a mean atom's volume. For the fixed cell's strain, 0.03 eV has been taken off its energy there. The Cu has next to no moment.", "On N the Cu would change the volume by +12.2 Å³, and has 6 Zr at 2.48 Å. On Zr1 it would change the volume by +0.4 Å³, ends 0.61 Å off the site, and has 3 N at 2.10 Å. On Zr2 it would change the volume by −1.6 Å³, and has 4 N at 2.12 to 2.83 Å, 2 B at 2.31 Å and 1 Zr at 2.82 Å.", "With a vacancy of Zr2 at 2.33 Å, the Cu moves over half way into the empty site, and the cell lies 3.19 eV under the two apart. That can part into other defects than those two, so it isn't counted as a binding, though it may be bound.", "No site between the atoms was calculated. Each cell was relaxed again after the Cu, or a lone vacancy's neighbour, had been pushed 0.3 Å off its place, so that no symmetry could hold it. That lowered the cell's energy by 0.20 eV for the lone Cu on Zr1 and 0.09 eV for the lone Cu on Zr2, and the results above are for those forms. A lower form may still have been missed. Zero-point motion and the entropy of vibrations are left out."]}, "run_times": {"this_property": ["Choice of a supercell: 3 s on 16 vCPUs (AMD EPYC).", "r²SCAN single point (8 atoms, 2,048 k-points): 10 s on 4 vCPUs (Intel Xeon 6975P-C).", "r²SCAN single point, 2 runs (8 atoms, 2,048 k-points): 10 to 11 s each on 4 vCPUs (Intel Xeon).", "r²SCAN single point, 17 runs: from 21 s (64 atoms, 3×3×3 k-mesh, spin-polarised) to 13 min (64 atoms, 256 k-points) on 16 vCPUs (Intel Xeon), summing to 44 min.", "r²SCAN relaxation in a fixed cell, 20 runs (3×3×3 k-mesh): from 12 s (64 atoms, 3 steps) to 1.9 min (63 atoms, 5 steps) on 16 vCPUs (Intel Xeon), summing to 18 min.", "Together these used 17 vCPU-hours.", "Its runs, timed or not, include those on the perfect crystal, but not any shared ones behind its elements' energies and its competing phases."]}}